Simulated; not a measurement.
{"formula": "Ag2GaSn", "space_group": "P2_1/m", "property": "Bader charges", "method": {"name": "r²SCAN, with Bader's analysis of the density", "program": "our DFT code", "known_error": "In our tests on over 100 crystals, our DFT code's and VASP's mean charges of an element differed by 0.01 e in the median, and by about 0.3 e at most, in perchlorates, where our DFT code's match a calculation with all the electrons."}, "notes": ["A Bader charge is not an oxidation state: in a salt it's usually smaller, and in an alloy it also counts how the atoms share the space.", "Our own script averages the atoms' charges, and gives any maximum of the density on a bond between two like atoms of a non-metal or metalloid to those atoms.", "Electrons between the atoms, as in an electride, count as an atom's unless the density has a maximum there.", "The values leave out spin–orbit coupling.", "The remaining notes are on the crystal's structure and ground state.", "r²SCAN puts grey tin, the reference for Sn, about 0.1 eV per atom too far below white tin, the metal (against the real difference in Mehl et al., arXiv:2010.07168). So a metal's formation energy can be about 0.1 eV too high for each Sn atom, as our fit to measured intermetallics also finds, with a wide scatter. That changes its energy above the hull only where elemental Sn is a competing phase."], "values": {"mean_charges_e": {"Ag": -0.26, "Ga": 0.26, "Sn": 0.26}, "mean_basin_volumes_Å3": {"Ag": 19.7, "Ga": 17.5, "Sn": 24.2}}, "structure": {"cell": {"a": 4.516, "b": 5.581, "c": 6.682, "beta": 105.65}, "sites": [["Ag", "4f", 0.221, 0.0012, 0.2156], ["Ga", "2e", 0.6681, 0.25, 0.1114], ["Sn", "2e", 0.2028, 0.25, 0.6018]], "relaxed_in": "r²SCAN", "starting_structure": "a calculated one from the Alexandria database"}, "ground_state": {"method": "r²SCAN", "program": "our DFT code", "energy_above_hull_meV_per_atom": 95, "magnetic_order": "none"}, "run_times": {"this_property": ["Our DFT code, r²SCAN single point with Bader charges (8 atoms, 528 k-points): 12 s on 16 vCPUs (AMD EPYC)."]}}